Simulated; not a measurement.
{"film": "amorphous Ga–Sn oxide (Ga:Sn = 1:1)", "defect": "an oxygen vacancy", "series": "Oxygen vacancies in amorphous Ga–Sn oxide (Ga:Sn = 1:1), from site to site", "method": "Plane-wave PAW DFT in our DFT code, at the one k-point (¼, ¼, ¼) and at the film's own fixed lattice. r²SCAN found the structures, with the middle of a smooth cutoff at 330 eV in the searches and then at 540 eV. HSE06, DD-PBE0 and HISS are single points at those structures, at 510 eV. DD-PBE0 has 1/ε∞ = 0.279 of exact exchange, by the film's calculated ε∞, and HISS is a double range-separated hybrid. An even number of electrons was relaxed without spin, and then tested for a lower magnetic state in r²SCAN, but in the hybrids only at saddles with a narrow gap. \"HSE06, relaxed\" is no single point, but has each structure converged again in HSE06. At each charge DFT relaxed starting structures about the site, and for a full shell that stayed there a learned potential proposed more. The lowest form at the site was taken, which needn't be the lowest in the cell. Where hops were searched, it then settled, step by step, into any lower minimum that it reaches with its electrons kept, either over less than 0.2 eV or, if that minimum is no hop away, by a way no higher than its lowest hop. Values are for the settled form unless they say otherwise. A vacancy lies at that O site of the perfect film which is left over when all O are matched to those by the least movement, so it can move while trapped electrons stay on some of the same metals. An ionised one often settles at another site, and its main level then includes that move. Annealing, which wasn't done, would let an ionised one find lower sites and the glass close up further about it, and so raise its levels. Where no other start held two electrons, some moved metals or an O by 1 to 3 Å to make room for them, and how fast such a form arises is unknown. A formation energy has the Fermi level at the conduction edge, counts O from ½O₂ and H from ½H₂ at rest, and has Kumagai and Oba's correction for a charge's images. A level (q/q′) is the Fermi level at which those charges tie. Levels are counted from the same method's conduction edge in the perfect cell, with its atoms at rest, so a negative one is in the gap and a positive one in the band. That edge is at Γ, from a 2×2×2 mesh. Electrons that spread over more than a quarter of the atoms are the band's, and give no value. Atoms' shares and charges, lengths and harmonic wavenumbers are r²SCAN's. A free energy adds the ideal gas and three modes for each atom that comes or goes, and no other change in the film's vibrations or edges. To see whether the glass itself had relaxed, each full shell's form was undone, with any missing O put back in the best of up to 25 holes. A form one hop away wasn't, and may include such a gain. It's the end of one of the lowest few hops, and others may end lower. A metal counts as bonded to O and to H within 2.35 and 2.2 Å for Ga and 2.6 and 2.35 Å for Sn. A bond to O is broken or made if it passes that by 0.15 Å on both sides. Coordinates are in Å from the O, the vacant site, the H or the middle of two H.", "film's_making": "The film is modelled by 6 cubic and periodic cells of 154 atoms, with no surface and no hydrogen of their own. They're fully oxidised (Ga at +3, Sn at +4), so no cation dopes them, and they have no carriers. A learned potential cooled each from a melt, at 30 K/ps from 1,900 to 700 K, at no pressure. Its cations began mixed at random, and cells so small can't show whether they would separate. r²SCAN relaxed the cells to zero pressure, though a cube keeps a shear stress, mostly of 1 to 2 GPa, and aged them: it put a vacancy (neutral, and +2) or a proton at each O, or a hydride beside each metal atom, relaxed, undid that and relaxed again, and kept forms that were over 0.04 eV lower with no O–O or metal–metal bond. A wider search can still find lower ones. A sputtered or ALD film isn't made so, and its structure may differ.", "known_errors": "A random sample of defects was repeated, across some tens of amorphous oxides of In or Sn with various other cations. At the same structures, 34 r²SCAN levels differed in VASP by 0.03 eV, and 70 formation energies by 0.05 (root mean squares; 2 and 4% of the gap). From each method's conduction edge, 136 levels lay on average 0.53 eV higher in r²SCAN than in the RPA with G₀W₀'s edge, and 0.38 higher in HSE06 (20 and 14% of G₀W₀'s gap). DD-PBE0's and HISS's differed from the RPA's by 2 and 4% of it (root mean squares), though their gaps are 19 and 23% wider. None of those was a one-electron level, or that of a hydroxyl's own search. The following tests are of the same methods in amorphous In–Ga–Zn oxides, and not in this film. At 34 sites r²SCAN's search was repeated with twice the effort and another seed. Of their 60 forms, 49 kept their energy within 0.05 eV. Seven came out lower, by up to 0.4 eV (about 30% of r²SCAN's gap), and four higher, by up to 0.75. Forms in five compositions were relaxed again in cells eight times as large, in r²SCAN at the lower cutoff and with no new search. Some bare vacancies then gave their electrons to the band, and fell by 0.4 to 1.5 eV (30% of r²SCAN's gap or more), so the small cell can hold forms that a film wouldn't. They were all three neutral ones whose filled level lay within 0.3 eV of the conduction edge, three of 13 from there to 0.7, and seven of nine at +1 within 0.6, but none of 13 deeper forms. With electrons kept at the defect, 39 levels moved by 0.05 eV (root mean square; 4% of that gap), and 81 formation energies by 0.06, but 20 others, in which more than five atoms move over 0.5 Å, by 0.18 (15%). Where the ionised vacancy barely stays at its site, how far it settles depends on the search. ", "lab_check": "Nothing that this method gives for defects in this film has been checked against measurements. Against six measured amorphous oxides with Sn or Mg, HSE06's gaps were on average 31% too narrow, and HISS's and DD-PBE0's 12 and 15% off (root mean squares). What follows is of the same method in oxides of In, Ga and Zn alone. We found no measured thermodynamic level or formation energy of this defect in an amorphous film, so those and their trends with composition are unchecked. In crystalline ZnO, each method makes the vacancy deep, with no stable +1 charge, as is observed. Its filled level's depth there was 32% (1.0 eV) less than its absorption peak's energy in HSE06, which misses our bar of 0.8 eV, and 9 to 11% less in DD-PBE0 and HISS. With no bar set, 53 neutral vacancies' filled levels in amorphous InGaZnO₄ were compared with the mean optical depths of states in two sorts of transistor, which were put down to vacancies only by comparison with DFT. On average HSE06's were 17 and 31% too shallow, DD-PBE0's 36 and 13% too deep, and HISS's within 15%. HSE06's gap of amorphous InGaZnO₄ is 21% under measured ones, and DD-PBE0's and HISS's are 8 to 9% over.", "cell": {"atoms": "Ga28 Sn28 O98", "side_Å": 12.4, "film's_density_g/cm³": 5.95}, "site": "cell 1, site 69 (Sn3), an O that was chosen at random, apart from its cell's others", "that_O_in_the_perfect_film": {"its_metals_(and_how_many_O_each_has)": "Sn at 2.06 Å (6 O), Sn at 2.11 Å (6 O), Sn at 2.15 Å (6 O)", "Bader_charge_e": -1.31, "electron's_potential_energy_over_the_mean_at_O_eV": -0.21, "atoms_within_3.5_Å_xyz": "O 0.00 0.00 0.00; Sn 1.40 -1.11 -1.03; Sn -2.04 -0.18 -0.50; Sn 0.53 0.74 1.94; O -0.56 -0.81 2.50; O 1.24 -2.35 0.62; Ga -0.46 -2.31 1.39; O -1.71 -2.18 -0.02; O -1.97 1.82 -0.96; O 1.21 0.13 -2.65; O 1.88 2.01 1.11; O 2.93 0.25 -0.58; O -2.64 0.75 1.34; O -0.53 2.64 1.47; O -1.58 -0.95 -2.47; O 1.05 2.76 -1.55; O 0.34 -2.69 -2.02; O 2.46 -0.04 2.36"}, "cell's_gap_eV": {"r²SCAN": 1.47, "HSE06": 2.53, "DD-PBE0": 3.52, "HISS": 3.53, "HSE06, relaxed": 2.62}, "calculated_static_permittivity_in_the_correction": 12.2, "charges": [{"charge": "+2", "starting_structures": "31, of which 22 went to another place or bonding", "has_settled_at_another_O_site": {"its_metals_(and_how_many_O_each_has)": "Ga at 1.87 Å (4 O), Sn at 1.98 Å (6 O)", "Bader_charge_e": -1.3, "electron's_potential_energy_over_the_mean_at_O_eV": 0.44}, "from_the_chosen_site_Å": 2.69, "film's_change": {"furthest_move": "O by 1.88 Å", "move_over_0.5_Å": "6 O, 1 Ga and 1 Sn", "bonds_broken": "3 Ga–O and 3 Sn–O", "bonds_made": "2 Ga–O and 5 Sn–O"}, "atoms_within_3.5_Å_xyz": "O 0.46 0.55 -1.69; Sn 1.19 1.82 -0.40; Ga -1.12 -1.62 1.51; O 0.11 -0.57 2.45; O -2.40 -0.80 0.42; O -0.15 -2.63 0.29; O 0.93 2.15 1.54; Ga -0.03 -2.34 -1.58; O -2.04 1.63 -1.13; Ga -0.36 1.21 2.69; Ga -2.80 1.02 0.48; O 2.94 0.81 -0.11; O 1.73 -1.77 -1.86; O -1.91 1.80 1.92; Sn -1.25 0.73 -2.93; O -1.07 -1.39 -2.79", "formation_energy_eV": {"r²SCAN": 2.83, "HSE06": 2.96, "DD-PBE0": 3.85, "HISS": 4.03, "HSE06, relaxed": 3.02}, "of_which_the_images'_correction_in_r²SCAN_eV": 0.34, "formation_energy_at_the_chosen_site,_before_it_settles_eV": {"r²SCAN": 3.88, "HSE06": 3.96, "DD-PBE0": 4.82, "HISS": 4.91, "HSE06, relaxed": 4.03}}, {"charge": "+1", "starting_structures": "6, of which 1 gave electrons to the conduction band", "trapped_electrons": {"of_the_highest_filled_level": "Sn with 5 O has 34% (and gains 0.53 e)"}, "has_settled_at_another_O_site": {"its_metals_(and_how_many_O_each_has)": "Ga at 1.87 Å (4 O), Sn at 1.98 Å (6 O)", "Bader_charge_e": -1.3, "electron's_potential_energy_over_the_mean_at_O_eV": 0.44}, "from_the_chosen_site_Å": 2.69, "film's_change": {"furthest_move": "O by 2.56 Å", "move_over_0.5_Å": "1 O and 1 Ga", "bonds_broken": "1 Ga–O and 1 Sn–O", "bonds_made": "2 Ga–O and 2 Sn–O"}, "trapped_electrons'_Kohn–Sham_level_eV": {"r²SCAN": -0.63, "HSE06": -1.16, "DD-PBE0": -2.04, "HISS": -1.73, "HSE06, relaxed": -1.27}, "formation_energy_eV": {"r²SCAN": 2.79, "HSE06": 2.84, "DD-PBE0": 3.33, "HISS": 3.67, "HSE06, relaxed": 2.89}, "of_which_the_images'_correction_in_r²SCAN_eV": 0.1}, {"charge": "0", "starting_structures": "38, of which 3 went to another place or bonding", "trapped_electrons": {"of_the_highest_filled_level": "Sn with 3 O has 27% (and gains 0.98 e)"}, "has_settled_at_another_O_site": {"its_metals_(and_how_many_O_each_has)": "Sn at 2.01 Å (5 O), Sn at 2.07 Å (5 O), Sn at 2.23 Å (6 O)", "Bader_charge_e": -1.28, "electron's_potential_energy_over_the_mean_at_O_eV": -0.58}, "from_the_chosen_site_Å": 3.07, "film's_change": {"furthest_move": "O by 3.11 Å", "move_over_0.5_Å": "5 O, 1 Ga and 1 Sn", "bonds_broken": "1 Ga–O and 3 Sn–O", "bonds_made": "2 Ga–O and 3 Sn–O"}, "atoms_within_3.5_Å_xyz": "Sn -1.60 0.12 -0.27; O 1.70 -0.57 -0.09; Sn 1.19 1.11 -0.99; Sn 1.02 -2.33 0.56; O -1.40 -0.82 -2.20; O -1.89 -1.98 0.05; O 0.78 -1.41 2.41; O 0.63 2.72 0.84; O 0.48 -2.72 -1.43; O 0.10 2.30 -2.18; O 1.53 0.28 -2.87; Ga 1.53 0.24 2.96; O -1.98 2.72 -0.39; O 2.68 1.10 1.82", "trapped_electrons'_Kohn–Sham_level_eV": {"r²SCAN": -1.39, "HSE06": -2.08, "DD-PBE0": -2.98, "HISS": -2.74, "HSE06, relaxed": -2.04}, "formation_energy_eV": {"r²SCAN": 2.73, "HSE06": 2.65, "DD-PBE0": 2.74, "HISS": 3.15, "HSE06, relaxed": 2.65}, "formation_energy_at_the_chosen_site,_before_it_settles_eV": {"r²SCAN": 3.4, "HSE06": 3.35, "DD-PBE0": 3.45, "HISS": 3.88, "HSE06, relaxed": 3.33}}], "level_(+2/0)_from_the_conduction_edge_eV": {"r²SCAN": -0.05, "HSE06": -0.15, "DD-PBE0": -0.55, "HISS": -0.44, "HSE06, relaxed": -0.18}, "stable_charge_at_the_conduction_edge,_before_any_hop": {"r²SCAN": "0", "HSE06": "0", "DD-PBE0": "0", "HISS": "0", "HSE06, relaxed": "0"}, "those_methods_agree_on_it": true, "levels_with_every_charge_at_the_chosen_site_eV": {"(+2/0)": {"r²SCAN": -0.24, "HSE06": -0.3, "DD-PBE0": -0.68, "HISS": -0.52, "HSE06, relaxed": -0.35}}, "notes": ["At charge +2, the film doesn't go back once the defect is undone, but in r²SCAN stays 0.70 eV over where it began."], "note_on_the_runs": "A run of rough relaxations has up to four, with the time of all and the steps of the longest.", "run_times": ["rough r²SCAN relaxations of a search, in our DFT code, 54 runs (153 to 154 atoms): 96 to 1,832 s each on 4 vCPUs (AMD EPYC, Intel Xeon).", "relaxations with a learned potential, and not DFT, 2 runs (153 atoms): 6 to 7 s each on one shared H100.", "r²SCAN relaxation and single point, in our DFT code, 7 runs (153 to 154 atoms): 116 to 368 s each on 8 vCPUs (AMD EPYC, Intel Xeon).", "single points in HSE06, DD-PBE0, HISS, with the search for lower states, in our DFT code, 5 runs (153 atoms): 34 to 122 s each on one H100.", "HSE06 relaxation and single point, in our DFT code, 5 runs (153 atoms): 20 to 67 s each on one H100.", "the molecule O₂ in each method, in our DFT code (2 atoms): 69 s on one H200.", "r²SCAN force constants by finite differences, in our DFT code (154 atoms): 253 s on 8 vCPUs (AMD EPYC).", "single points in HSE06, DD-PBE0, HISS, with the search for lower states, in our DFT code (154 atoms): 1,729 s on 16 vCPUs (Intel Xeon).", "HSE06 relaxation and single point, in our DFT code (154 atoms): 313 s on 16 vCPUs (AMD EPYC).", "single points in r²SCAN, HSE06, DD-PBE0, HISS, with the search for lower states, in our DFT code (154 atoms): 1,851 s on 32 vCPUs (AMD EPYC).", "single points in HSE06, with the search for lower states, in our DFT code (154 atoms): 43 s on one H100."]}